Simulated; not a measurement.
{"property": "binding of a point defect to a dislocation", "host": "SiC", "host_structure": "zinc-blende", "dislocation": "90° Shockley partial", "burgers_vector": "1/6⟨112⟩, 1.78 Å long", "line": "⟨110⟩", "glide_plane": "{111}", "core": "Si core", "form": "glide set, with the double-period reconstruction", "defect": "Cr in place of Si", "series": ["Substitutes for Si, and its vacancy, at the 90° Shockley partial (Si core; double period) in 3C-SiC, by defect", "Cr in place of Si at the dislocations of 3C-SiC, by dislocation"], "definition": "The defect's energy in the perfect crystal less that at its best place found at the core, each over the same cell without it, so that a positive value means attraction. The defect is defined by the atoms added and removed, and may take any shape. The main value has the Fermi level at the middle of each method's own gap, and on each side the charge that HSE06 makes stable there, among those found. The cores' own bands keep their filling.", "cell": "A periodic cell of 576 atoms, 12.3 Å long along the line, has two straight dislocations of opposite sign, joined by a ribbon of intrinsic stacking fault. Each lies 15 Å from the nearest other, and the cell was strained to cancel its mean stress, except along the line. The two cores are chemically unlike. One dislocation takes the defect.", "method": "Plane-wave PAW DFT in our DFT code, at 0 K, with no vibrations or spin–orbit coupling. Every run has a cutoff of 330 eV (the middle of its fade, and below the program's default for many elements) and Gaussian smearing of 0.01 eV. r²SCAN relaxed the structures, at its own lattice. The values in HSE06 and a dielectric-dependent r²SCAN hybrid (15.3% exact exchange, which is 1/ε∞ in r²SCAN) are single points on those. Each supercell's energy follows our DFT code's search for lower electronic states, magnetic ones included. The reference is a perfect supercell of 576 atoms with the same length along the line. Forces are under 0.02 eV/Å, at the k-point (¼, ¼, ¼). Charged cells have Kumagai and Oba's correction, with r²SCAN's static permittivity (a mean of 9.8), and the two cells are aligned by the potential at the atoms farthest from the cores. A charge counts only where our own test finds its carriers bound to the defect, and not spread through the cell or along a core. A carrier that only a hybrid's own relaxation would trap is missed.", "search": "At the core the learned potential PET-OMat made 64 relaxations, from unlike sites and from random leaps. At each charge of the main search another learned potential relaxed 44 starts. DFT relaxed 29 structures: the lowest of those and some sites picked for their strain or bonding, and at other charges its own lowest and some with a bond opened. The perfect crystal was searched likewise, with 4 in DFT.", "known_errors": "This kind of calculation missed its small check against measurements. In Si, r²SCAN binds neutral O 44% and neutral B 90% more strongly than measured, and neutral Au 53% more weakly, though measurements average over sites. A weaker check of sites, mostly against images of nitride alloys, passed with 9 of 10: in eight cases in GaN, AlN and diamond (four from one experiment) r²SCAN puts the solute on the observed side of the core, as its size alone would, and in GaN it picks the dislocation that gathers more Al, but not the one that gathers more Mg. Binding energies in other hosts, and the charge levels, are unchecked. In 15 repeats, a cell with 1.8 times the atoms changed r²SCAN's binding by 0.025 eV (3%) on average, and by up to 0.08 eV (20%) for a charged dopant in GaAs. In 5, a longer line changed it by 0.016 eV (1%) on average. In 29 random cases, two searches from different seeds, one twice as wide and neither with exchanges of atoms, gave main values within 0.05 eV in 25. For a vacancy and an interstitial in SiC they differed by 0.6 and 0.7 eV (19 and 66%). In 6 cases the energy at some charge differed by over 0.1 eV, so the other charges and the levels are less sure. On 67 bindings in 14 semiconductors, r²SCAN in VASP differed by 0.024 eV (2%) on average, and at most by 0.18 eV (43%), for Cu in InP. That leaves out five in which VASP ended in another spin state, and those in which it gave no value. In 58 tests of r²SCAN, PBEsol and RPBE on small cells, these settings gave forces within 0.5% of those at 600 eV with the default cores.", "charge": {"at_the_core": 1, "in_the_perfect_crystal": 0}, "binding_energy_eV": {"r²SCAN": 0.92, "HSE06": 1.19, "dielectric-dependent r²SCAN hybrid": 1.12}, "agreement": "All find attraction. They span 0.27 eV, or 25% of their mean size.", "by_charge": {"+3": {"r²SCAN at the core": "4 C at 1.97–2.45 Å, 3.0 μB, but not stable while the clean core is neutral, so the core itself may hold these carriers", "r²SCAN in the perfect crystal": "not calculated"}, "+2": {"r²SCAN at the core": "3 C at 1.97–2.04 Å, 2.0 μB, but not stable while the clean core is neutral, so the core itself may hold these carriers", "r²SCAN in the perfect crystal": "4 C at 1.86 Å, 0.0 μB, and metastable, as freeing carriers to a band gains 0.33 eV"}, "+1": {"r²SCAN at the core": "3 C at 1.98–2.04 Å, 3.0 μB", "r²SCAN in the perfect crystal": "4 C at 1.90 Å, 1.0 μB", "binding_eV": {"r²SCAN": 1.71, "HSE06": 2.18}}, "0": {"r²SCAN at the core": "3 C at 2.04–2.07 Å, 4.0 μB", "r²SCAN in the perfect crystal": "4 C at 1.95 Å, 2.0 μB", "binding_eV": {"r²SCAN": 0.69, "HSE06": 0.89}}, "−1": {"r²SCAN at the core": "3 C + 1 Si at 2.01–2.47 Å, 3.0 μB", "r²SCAN in the perfect crystal": "not calculated"}, "−2": {"r²SCAN at the core": "leaves electrons in a band", "r²SCAN in the perfect crystal": "leaves electrons in a band"}}, "charge_levels": {"about": "Transitions between the charges that count, in eV above the perfect crystal's valence edge, so with no shallow, hydrogen-like ones. HSE06 has only the charges that r²SCAN makes stable, or nearly so, in or near its gap, at the core or in the crystal. The core's are given only within the window in which the clean core stays neutral, as judged by the clean array's bands and by opening a bond to trap two carriers.", "r²SCAN": {"crystal's_gap": 1.72, "in_the_perfect_crystal": {"+1/0": 0.07}, "window": [0.52, 1.72], "at_the_core": {"+1/0": 1.09, "0/−1": 1.51}, "binding_eV_with_the_Fermi_level_at_the_window's_ends": [1.26, 0.9]}, "HSE06": {"crystal's_gap": 2.23, "in_the_perfect_crystal": {"+1/0": 0.12}, "window": [0.64, 2.23], "at_the_core": {"+1/0": 1.41, "0/−1": 1.88}, "binding_eV_with_the_Fermi_level_at_the_window's_ends": [1.66, 1.25]}}, "by_place": {"about": "r²SCAN's binding at each unlike place that it relaxed, with the charge 0 there and in the perfect crystal.", "columns": ["x from the core's middle (Å)", "y", "the clean site's volume (% over the crystal's)", "nearest atoms", "binding (eV)"], "rows": [[0.2, 0.5, 10.9, "3 C at 2.04–2.07 Å, with 4 μB, for 2 in the crystal", 0.69], [0.0, 0.8, 11.7, "3 C + 1 Si at 1.92–2.45 Å", 0.58], [-0.5, 0.8, 10.9, "3 C + 1 Si at 1.91–2.44 Å", 0.52], [-0.4, -1.8, 9.2, "4 C at 1.98–2.02 Å", 0.49], [-2.8, 0.7, 13.0, "3 C + 1 Si at 1.91–2.41 Å", 0.24], [2.2, 0.8, 13.9, "3 C + 1 Si at 1.90–2.42 Å", 0.24], [6.9, -7.0, 0.2, "4 C at 1.94–1.96 Å", 0.0, "between the dislocations"], [-1.2, 3.2, -5.2, "4 C at 1.90–1.94 Å", -0.11]]}, "structures_in_r²SCAN": {"about": "Of the main states. Atoms are given in Å from the guest, with z along the line, and at the core y normal to {111}. The crystal's nearest neighbours are 1.89 Å apart. A Löwdin charge depends on its basis, and suits only a comparison of the two places.", "clean_core": {"period_ang": 6.16, "in_6.16_ang_of_line": {"rings_of_3_4_5_or_7_atoms": {"5": 4, "7": 8}, "atoms_without_their_four_usual_neighbours": {"Si bonded to 3 C and 1 Si": 4}}, "shortest_and_longest_bonds_ang": {"Si–C": [1.84, 2.04], "Si–Si": [2.34, 2.34]}, "least_and_greatest_bond_angle_deg": [94, 134]}, "at_the_core": {"ang_from_the_core's_middle": 0.6, "side": "the extra half-plane's (compressed)", "clean_site's_Voronoi_volume_percent_over_the_crystal's": 10.9, "clean_site's_neighbours": {"C": 3, "Si": 1}, "electron's_potential_energy_at_the_clean_site_over_the_far_atoms'_eV": 0.28, "nearest_atoms": "3 C at 1.98–2.04 Å", "ang_off_its_site": 0.87, "host_atoms_that_moved_over_0.3_bonds": 1, "Lowdin_charge_e": 0.97, "moment_added_to_the_cell_muB": 3.0, "guest's_Hirshfeld_moment_muB": 2.75, "charge_correction_eV": 0.1, "atoms": ["Cr 0.00 0.00 0.00", "C -1.03 -0.65 1.57", "C -0.33 2.00 -0.08", "C -0.72 -0.53 -1.83", "Si 2.09 0.24 1.59", "Si 2.17 0.22 -1.56", "C 2.74 -0.55 0.01", "Si -0.13 0.22 2.83", "Si -0.54 -2.46 1.50", "Si -0.48 -2.39 -1.66", "C 0.50 -2.93 -0.07", "Si 1.37 2.66 -0.04", "Si -2.63 0.08 -1.63", "Si -2.75 0.07 1.48", "Si -1.21 2.62 1.44", "Si -1.19 2.60 -1.62"]}, "in_the_perfect_crystal": {"nearest_atoms": "4 C at 1.95 Å", "ang_off_its_site": 0.0, "host_atoms_that_moved_over_0.3_bonds": 0, "Lowdin_charge_e": 1.1, "moment_added_to_the_cell_muB": 2.0, "guest's_Hirshfeld_moment_muB": 1.93, "relaxation_volume_from_the_cell's_pressure_ang3": 2.9, "atoms": ["Cr 0.00 0.00 0.00", "C 0.92 -0.65 -1.59", "C 0.92 -0.65 1.59", "C -1.84 -0.65 0.00", "C 0.00 1.95 0.00", "Si 0.00 0.00 3.09", "Si 0.00 0.00 -3.09", "Si -2.68 0.00 -1.55", "Si -1.78 -2.53 0.00", "Si -2.68 0.00 1.55", "Si -0.89 2.52 -1.55", "Si -0.89 2.52 1.55", "Si 0.89 -2.53 1.54", "Si 0.89 -2.53 -1.54", "Si 1.79 2.52 0.00", "Si 2.68 0.00 1.54", "Si 2.68 0.00 -1.54"]}}, "run_times": ["r²SCAN relaxation of the host alone in the dipole's cell, with a search for lower electronic states, in our DFT code (576 atoms): 19 s on one H100.", "a search of a defect's sites and shapes, with the learned potential PET-OMat, 2 runs (576 atoms): 179 to 605 s each on 16 vCPUs (AMD EPYC).", "r²SCAN relaxation of the defect in the dipole's cell, with a search for lower electronic states, in our DFT code, 29 runs (576 atoms): 28 to 162 s each on one H100.", "relaxations with a learned potential, and not DFT, 10 runs (576 atoms): 4 to 16 s each on one shared H100.", "r²SCAN relaxation of the host after the guest has left, in the dipole's cell, with a search for lower electronic states, in our DFT code, 10 runs (576 atoms): 19 to 22 s each on one H100.", "HSE06 single point of the defect in the dipole's cell, with a search for lower electronic states, in our DFT code, 5 runs (576 atoms): 57 to 138 s each on one H100.", "HSE06 single point of the host alone in the dipole's cell, with a search for lower electronic states, in our DFT code (576 atoms): 29 s on one H100.", "r²SCAN relaxation of carriers that the clean core traps, in the dipole's cell, with a search for lower electronic states, in our DFT code, 2 runs (576 atoms): 20 to 21 s each on one H100.", "HSE06 single point of carriers that the clean core traps, in the dipole's cell, with a search for lower electronic states, in our DFT code (576 atoms): 29 s on one H100.", "dielectric-dependent r²SCAN hybrid single point of the defect in the dipole's cell, with a search for lower electronic states, in our DFT code (576 atoms): 125 s on one H100.", "dielectric-dependent r²SCAN hybrid single point of the host alone in the dipole's cell, with a search for lower electronic states, in our DFT code (576 atoms): 43 s on one H100.", "r²SCAN relaxation of the host alone in the perfect supercell, with a search for lower electronic states, in our DFT code (576 atoms): 245 s on 16 vCPUs (AMD EPYC).", "r²SCAN relaxation of the defect in the perfect supercell, with a search for lower electronic states, in our DFT code, 4 runs (576 atoms): 28 to 46 s each on one H100.", "HSE06 single point of the defect in the perfect supercell, with a search for lower electronic states, in our DFT code, 3 runs (576 atoms): 37 to 75 s each on one H100.", "HSE06 single point of the host alone in the perfect supercell, with a search for lower electronic states, in our DFT code (576 atoms): 29 s on one H200.", "dielectric-dependent r²SCAN hybrid single point of the defect in the perfect supercell, with a search for lower electronic states, in our DFT code (576 atoms): 49 s on one H100.", "dielectric-dependent r²SCAN hybrid single point of the host alone in the perfect supercell, with a search for lower electronic states, in our DFT code (576 atoms): 36 s on one H200."]}